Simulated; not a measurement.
{"formula": "Ba13Ca3", "space_group": "Amm2", "property": "Bader charges", "method": {"name": "r²SCAN, with Bader's analysis of the density", "program": "our DFT code", "known_error": "In our tests on over 100 crystals, our DFT code's and VASP's mean charges of an element differed by 0.01 e in the median, and by about 0.3 e at most, in perchlorates, where our DFT code's match a calculation with all the electrons."}, "notes": ["Sites are numbered by element in the order of the structure's list, and are given only where an element's atoms differ by 0.05 e or more.", "A Bader charge is not an oxidation state: in a salt it's usually smaller, and in an alloy it also counts how the atoms share the space.", "Our own script averages the atoms' charges, and gives any maximum of the density on a bond between two like atoms of a non-metal or metalloid to those atoms."], "caution": "Some of these results are doubtful; see the notes after them.", "values": {"mean_charges_e": null}, "structure": {"cell": {"a": 8.997, "b": 14.295, "c": 15.455}, "sites": [["Ba", "2a", 0, 0, 0], ["Ba", "2a", 0, 0, 0.4819], ["Ba", "2b", 0.5, 0, 0.4824], ["Ba", "4c", 0.2521, 0, 0.7467], ["Ba", "4d", 0, 0.2411, 0.3173], ["Ba", "4e", 0.5, 0.2471, 0.3231], ["Ba", "8f", 0.2537, 0.2483, 1.0727], ["Ca", "2b", 0.5, 0, -0.0002], ["Ca", "4c", 0.2595, 0, 0.2335]], "relaxed_in": "r²SCAN", "starting_structure": "a calculated one from the Alexandria database"}, "ground_state": {"method": "r²SCAN", "program": "our DFT code", "energy_above_hull_meV_per_atom": 0, "magnetic_order": "ferromagnetic", "kind_of_order_is_decided_in_this_method": false}, "notes_on_the_results": {"notes": ["A run for this analysis departs from the ground state's: a moment differs by 1.11 μB. So one of the two isn't converged, or they are in different states. For that reason its figures, which follow, don't count as the crystal's values.", "Bader charges, in e, as each element's mean: Ba +0.17 and Ca −0.69.", "The density has maxima away from the nuclei, whose 0.14 electrons per formula unit belong to no atom.", "Where an element's atoms differ, their charges by site are: Ba1 +0.39, Ba2 +0.16, Ba3 +0.26, Ba4 +0.27, Ba5 +0.13, Ba6 +0.08, Ba7 +0.11, Ca1 −0.62 and Ca2 −0.72.", "The atoms' regions have mean volumes, in Å³, of: Ba 59.9 and Ca 70.5.", "The remaining notes are on the crystal's structure and ground state.", "The crystal's relaxation moved far from the starting structure.", "The magnetic order is undecided, since no order with opposed spins was tried. DFT often gives a metal weak moments that the real one lacks, so this one's may not be real."]}, "run_times": {"this_property": ["Our DFT code, r²SCAN single point with Bader charges (16 atoms, 108 k-points, spin-polarised): 18 min on 16 vCPUs (AMD EPYC)."]}}